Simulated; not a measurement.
{"formula": "Sr4AgGa3", "space_group": "Pmm2", "property": "Bader charges", "method": {"name": "r²SCAN, with Bader's analysis of the density", "program": "our DFT code", "known_error": "In our tests on over 100 crystals, our DFT code's and VASP's mean charges of an element differed by 0.01 e in the median, and by about 0.3 e at most, in perchlorates, where our DFT code's match a calculation with all the electrons."}, "notes": ["Sites are numbered by element in the order of the structure's list, and are given only where an element's atoms differ by 0.05 e or more.", "A Bader charge is not an oxidation state: in a salt it's usually smaller, and in an alloy it also counts how the atoms share the space.", "Our own script averages the atoms' charges, and gives any maximum of the density on a bond between two like atoms of a non-metal or metalloid to those atoms.", "Electrons between the atoms, as in an electride, count as an atom's unless the density has a maximum there."], "values": {"mean_charges_e": {"Sr": 1.28, "Ag": -1.31, "Ga": -1.27}, "charges_of_unlike_sites_e": {"Ga1": -1.32, "Ga2": -1.17, "Ga3": -1.33}, "mean_basin_volumes_Å3": {"Sr": 23.7, "Ag": 39.4, "Ga": 38.9}}, "structure": {"cell": {"a": 4.503, "b": 4.836, "c": 11.53}, "sites": [["Sr", "1a", 0, 0, 0], ["Sr", "1b", 0, 0.5, 0.494], ["Sr", "1c", 0.5, 0, 0.28], ["Sr", "1d", 0.5, 0.5, 0.7825], ["Ag", "1a", 0, 0, 0.6968], ["Ga", "1b", 0, 0.5, 0.1985], ["Ga", "1c", 0.5, 0, 0.581], ["Ga", "1d", 0.5, 0.5, 0.0793]], "relaxed_in": "r²SCAN", "starting_structure": "a calculated one from the Alexandria database"}, "ground_state": {"method": "r²SCAN", "program": "our DFT code", "energy_above_hull_meV_per_atom": 49, "magnetic_order": "none"}, "run_times": {"this_property": ["Our DFT code, r²SCAN single point with Bader charges (8 atoms, 336 k-points): 44 s on 4 vCPUs (AMD EPYC)."]}}